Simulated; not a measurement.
{"film": "amorphous LaAlO₃", "guest": "Ni", "charge": "0", "method": "Plane-wave PAW DFT in our DFT code, at Γ, in fixed periodic cells with one added atom of the guest. Many starts were proposed by a learned potential, and r²SCAN found every structure here, with a cutoff of 330 eV, coarse grids and a held total spin. Energies are single points at those structures, with a free spin and the program's search for lower electronic states, in r²SCAN, r²SCAN+rVV10 and PBEsol at 570 eV, and in HSE06 and DD-PBE0 at 510 eV. (The cutoffs are smooth, and the program's warnings quote their upper ends, 10% higher.) Another method may prefer another site, spin or path than r²SCAN's. DD-PBE0 is PBE0 with 1/ε∞ of exact exchange, here 0.29. A full shell with a wide gap was tested for a magnetic state only in r²SCAN. There is no spin–orbit coupling, and no thermal or zero-point term. A cell's highest filled and lowest empty Kohn–Sham levels are given where they lie at the guest, shifted for its images, which can put them outside the gap.", "cells": "The film is modelled by 6 periodic cells, with no surface, which were chosen from 8 for a low energy and a wide gap. First the learned potential PET-MAD-S 1.6 quenched them from the melt at a median rate of about 60 K/ps, with springs to keep hot anions from pairing. r²SCAN, in an earlier build of our DFT code, then aged each by keeping whichever of over 100 local disturbances lowered it, and r²SCAN+rVV10 relaxed it to zero stress. This record uses 2 of them.", "check_against_measurements": "This film and charge haven't been checked. In the method's main check, which it missed, singly charged ions' barriers in SiO₂ and As₂Se₃ were about a quarter too low. Six looser comparisons were from 56% too low to 31% too high, and four disputed or doubtful measurements were missed by factors of 2 to 9.", "known_errors": "Cells' barriers scatter by a median 21% of their mean. A missed chain leaves a barrier too high, and a missed site too low. Searched twice as hard from another seed, 11 barriers under 2.8 eV moved by a mean of 7% (37% at worst). Higher ones are usually too high: 11 moved by a mean of 12% (39% at worst), mostly downwards. The RPA, at r²SCAN's structures, differed from 113 full shells' barriers by a mean of 4%, and VASP's r²SCAN from 14 barriers by 1%. In cells four times as large, 9 barriers at charge +1 moved by a mean of 1.4%, and 3 other saddles weren't found again. Real films have rarer and deeper traps, and other defects, than a few small cells do.", "film_alone": {"atoms_in_a_cell": {"Al": 21, "La": 21, "O": 63}, "density_g_per_cm3": 4.99, "r²SCAN_permittivity_at_Γ_as_a_median_of_three_cells": {"static": 16.14, "optical": 3.48}, "gap_at_Γ_eV": {"r²SCAN": 4.15, "r²SCAN+rVV10": 4.06, "PBEsol": 3.61, "HSE06": 5.2, "DD-PBE0": 6.3}}, "definitions": "A cell's barrier is the highest top on the lowest chain of hops found that takes the guest from its lowest site to a site at least 10 Å away, and counts from the lowest site. The search, in r²SCAN, pulled the guest from the low sites in many directions, ran elastic bands between some of them, converged the saddles that mattered, and relaxed to both sides of each. The other methods were run only at the first site and r²SCAN's one or two highest tops, so they can miss their own highest. It's that atom's own barrier, with no field and no other defect. The charge is the whole cell's, and the barrier has no correction for its images. The film's strain energy is that of its atoms as they stand, with the guest taken away, over the untouched film. Its lasting change compares the last site with the first, each emptied and relaxed. Two of the film's atoms count as bonded up to 0.33 Å over their covalent radii's sum, unless both are Si, Ge, B or P and they share two or more N, O or C neighbours. A bond is listed as broken or made only if their distance also changes by over 0.5 Å, and a metal's contacts with metals, Si or Ge aren't listed.", "this_charge's_mean_energy_over_the_stablest_at_mid-gap_eV": {"r²SCAN": 0.88, "HSE06": 1.54}, "mean_barrier_eV": {"r²SCAN": 1.81, "r²SCAN+rVV10": 1.83, "PBEsol": 1.71, "HSE06": 2.01, "DD-PBE0": 2.07}, "methods_spread_percent_of_r²SCAN's": 20, "methods_agree_on_the_cells'_order": true, "rates": {"about": "log₁₀ of the rate a second of such a move, from each method's mean barrier, with an assumed prefactor of 10¹³ a second, no field, and the film and the charge unchanged. An error of 0.2 eV is 1.5 powers of ten at 400 °C.", "100 °C": {"r²SCAN": -11.4, "r²SCAN+rVV10": -11.7, "PBEsol": -10.1, "HSE06": -14.1, "DD-PBE0": -15.0, "r²SCAN's_slowest_and_fastest_cells": [-14.7, -8.2]}, "400 °C": {"r²SCAN": -0.6, "r²SCAN+rVV10": -0.7, "PBEsol": 0.2, "HSE06": -2.0, "DD-PBE0": -2.5, "r²SCAN's_slowest_and_fastest_cells": [-2.4, 1.3]}}, "by_cell": {"cell 1": {"search": "559 pulls and 26 bands met 165 sites and 52 converged saddles, in 16,115 force calls, of which the last 4,050 gained little or nothing.", "barrier_eV": {"r²SCAN": 1.57, "r²SCAN+rVV10": 1.58, "PBEsol": 1.46, "HSE06": 1.77, "DD-PBE0": 1.82}, "r²SCAN": {"lowest_site": {"film's_bonds_changed": {"broken": {"La–O": 1}, "made": {"La–O": 1}}, "neighbours_Å": "O 1.82, O 1.84", "guest's_Bader_charge_e": 0.06, "cell's_moment_μB": 0, "highest_filled_level": {"over_the_film's_valence_edge_eV": 1.88, "share_on_the_guest": 0.83}, "film's_strain_energy_eV": 0.63, "atoms_within_3.6_Å_of_the_guest_xyz": "O -1.42 0.07 -1.13; O 1.36 -0.20 1.23; Al 0.51 0.83 2.41; Al 2.10 -1.59 0.41; O 1.46 -2.04 -1.15; La -2.00 1.96 0.25; Al -2.48 -1.31 -0.86; O 2.11 0.86 -1.89; La -0.06 1.02 -2.91; O -1.17 1.38 2.51; La 2.76 1.59 0.07; Al 2.53 -0.86 -2.11; O -3.16 -1.08 0.80; O 1.47 2.32 2.28; O 3.48 -0.83 -0.34"}, "highest_top": {"distance_from_the_lowest_site_Å": 3.9, "film's_bonds_changed_since_then": {"broken": {"La–O": 1}}, "neighbours_Å": "O 1.89, O 1.96, O 2.30, La 2.38, O 2.40, La 2.90", "guest's_Bader_charge_e": 0.31, "cell's_moment_μB": 0, "highest_filled_level": {"over_the_film's_valence_edge_eV": 2.86, "share_on_the_guest": 0.78}, "film's_strain_energy_eV": 1.04, "atoms_within_3.6_Å_of_the_guest_xyz": "O -1.16 -0.93 1.17; O 1.47 -0.91 -0.93; O 1.30 0.42 1.85; La -0.68 0.04 -2.28; O 0.68 1.81 -1.41; Al 0.28 -0.95 2.27; La 2.61 1.27 -0.10; La -0.55 -3.04 -0.31; O -2.28 1.75 -1.49; O -2.30 -1.80 -1.76; O 0.81 -2.61 2.24"}, "hops": [{"top_eV": 1.57, "neighbours_at_the_top_Å": "O 1.89, O 1.96, O 2.30, La 2.38, O 2.40, La 2.90", "next_site_eV": 0.43, "neighbours_there_Å": "O 1.82, O 1.90, La 2.61", "guest_moves_Å": 5.0, "film's_largest_move_Å": 0.4, "lesser_sites_passed": 6}, {"top_eV": 1.07, "neighbours_at_the_top_Å": "O 1.87, O 2.07, O 2.23, Al 2.49, La 2.50, La 2.95, La 3.76", "next_site_eV": 0.57, "neighbours_there_Å": "O 1.89, O 1.94, La 2.65, La 2.73, La 3.53", "guest_moves_Å": 1.8, "film's_largest_move_Å": 1.1, "lesser_sites_passed": 3}, {"top_eV": 1.51, "neighbours_at_the_top_Å": "O 1.87, O 2.26, O 2.30, Al 2.56, La 2.59, La 2.60", "next_site_eV": 0.25, "neighbours_there_Å": "O 1.84, O 1.85, La 2.59, La 2.81, La 2.87", "guest_moves_Å": 1.8, "film's_largest_move_Å": 0.5}, {"top_eV": 1.3, "neighbours_at_the_top_Å": "O 1.88, O 2.21, O 2.26, La 2.39", "next_site_eV": 0.34, "neighbours_there_Å": "O 1.84, O 1.85, La 2.55, La 2.84, La 3.48", "guest_moves_Å": 2.6, "film's_largest_move_Å": 0.9, "lesser_sites_passed": 1}, {"top_eV": 1.43, "neighbours_at_the_top_Å": "O 1.96, O 2.04, O 2.42, O 2.43, La 2.52, La 2.68", "next_site_eV": 0.39, "neighbours_there_Å": "O 1.84, O 1.91, La 2.79", "guest_moves_Å": 3.7, "film's_largest_move_Å": 0.8, "lesser_sites_passed": 3}, {"top_eV": 1.46, "neighbours_at_the_top_Å": "O 1.90, O 2.39, O 2.46, La 2.65, Al 2.68, La 2.79, La 2.85", "next_site_eV": 0.69, "neighbours_there_Å": "O 1.89, O 1.94, O 2.27, La 2.49, La 2.79", "guest_moves_Å": 2.8, "film's_largest_move_Å": 0.8, "lesser_sites_passed": 1}], "film's_bonds_changed_at_the_end": {"broken": {"La–O": 1}, "made": {"La–O": 1}}, "lasting_change_in_the_film_eV": 0.0}}, "cell 2": {"search": "180 pulls and 5 bands met 113 sites and 21 converged saddles, in 6,367 force calls, of which the last 3,945 gained little or nothing.", "barrier_eV": {"r²SCAN": 2.05, "r²SCAN+rVV10": 2.08, "PBEsol": 1.97, "HSE06": 2.26, "DD-PBE0": 2.32}, "r²SCAN": {"lowest_site": {"film's_bonds_changed": {"broken": {"La–O": 1}, "made": {"La–O": 1}}, "neighbours_Å": "O 1.81, O 1.86", "guest's_Bader_charge_e": 0.04, "cell's_moment_μB": 0, "highest_filled_level": {"over_the_film's_valence_edge_eV": 2.2, "share_on_the_guest": 0.84}, "film's_strain_energy_eV": 0.53, "atoms_within_3.6_Å_of_the_guest_xyz": "O -1.50 -0.63 -0.79; O 1.62 0.69 0.59; Al -0.64 -1.21 -2.25; Al 2.25 -0.81 1.30; La 1.96 1.04 -1.86; La 0.43 2.95 1.06; O 1.17 -1.67 2.43; La -2.46 1.68 -1.20; O -2.89 1.05 1.00; O -0.59 1.73 2.71; O -0.36 1.71 -2.80; Al -2.07 0.85 2.51; O -0.13 -2.86 -1.78; O 2.62 -2.15 0.20; O 0.84 -0.82 -3.19"}, "highest_top": {"distance_from_the_lowest_site_Å": 7.6, "film's_bonds_changed_since_then": {"broken": {"La–O": 1}}, "neighbours_Å": "O 1.94, O 2.04, O 2.10, La 2.53, La 2.57", "guest's_Bader_charge_e": 0.33, "cell's_moment_μB": 0, "highest_filled_level": {"over_the_film's_valence_edge_eV": 2.8, "share_on_the_guest": 0.82}, "film's_strain_energy_eV": 0.69, "atoms_within_3.6_Å_of_the_guest_xyz": "O 0.62 1.75 -0.56; O -1.27 -0.34 1.56; O 0.80 -1.88 -0.46; La 2.50 0.02 -0.39; La -2.05 1.55 -0.14; O 0.15 -0.07 -2.76; O -2.43 -1.13 -0.69; Al -2.24 -1.69 0.95; La 0.86 -2.48 1.73; O 2.34 -0.61 2.02; Al -0.57 0.23 3.09; La -0.66 -2.31 -2.24; Al 0.41 2.49 -2.15"}, "hops": [{"top_eV": 1.68, "neighbours_at_the_top_Å": "O 1.83, O 2.50, La 2.67, La 2.80, Al 2.96", "next_site_eV": 0.65, "neighbours_there_Å": "O 1.86, O 1.90, O 2.32, La 2.52", "guest_moves_Å": 2.3, "film's_largest_move_Å": 0.8, "lesser_sites_passed": 1}, {"top_eV": 2.03, "neighbours_at_the_top_Å": "O 1.92, O 1.98, La 2.29, O 2.36, La 2.71", "next_site_eV": 0.72, "neighbours_there_Å": "O 1.82, O 1.86, La 2.65, La 3.61", "guest_moves_Å": 3.8, "film's_largest_move_Å": 1.1, "lesser_sites_passed": 2}, {"top_eV": 2.02, "neighbours_at_the_top_Å": "O 1.91, O 2.09, O 2.29, La 2.44, La 2.77", "next_site_eV": 0.82, "neighbours_there_Å": "O 1.86, O 1.87, La 2.82", "guest_moves_Å": 3.3, "film's_largest_move_Å": 0.6, "lesser_sites_passed": 2}, {"top_eV": 2.05, "neighbours_at_the_top_Å": "O 1.94, O 2.04, O 2.10, La 2.53, La 2.57", "next_site_eV": 1.25, "neighbours_there_Å": "O 1.87, O 1.95, O 2.07, La 2.48", "guest_moves_Å": 3.3, "film's_largest_move_Å": 0.9, "lesser_sites_passed": 1}, {"top_eV": 1.84, "neighbours_at_the_top_Å": "O 1.93, La 2.18, O 2.20, O 2.25, O 2.42", "next_site_eV": 0.8, "neighbours_there_Å": "O 1.79, O 1.84, La 2.74", "guest_moves_Å": 2.5, "film's_largest_move_Å": 1.2, "lesser_sites_passed": 2}, {"top_eV": 1.66, "neighbours_at_the_top_Å": "O 1.88, O 2.00, O 2.20, La 2.60, La 2.64", "next_site_eV": 1.36, "neighbours_there_Å": "O 1.86, O 1.89, La 2.59, La 2.63, Al 2.95", "guest_moves_Å": 1.6, "film's_largest_move_Å": 0.5}], "film's_bonds_changed_at_the_end": {"broken": {"La–O": 3}, "made": {"La–O": 3}}, "lasting_change_in_the_film_eV": 0.0}}}, "run_times": ["further relaxations at one charge, in r²SCAN at the searches' cutoff, in our DFT code, 2 runs (106 atoms): 94 to 113 s each on one H100.", "a stretch of the search for hops, in r²SCAN at the searches' cutoff, in our DFT code, 2 runs (106 atoms): 823 to 2,150 s each on one H100.", "bands that could complete a lower chain, in r²SCAN at the searches' cutoff, in our DFT code, 2 runs (106 atoms): 19 to 50 s each on one H100.", "single points in r²SCAN, with the search for lower states, in our DFT code, 6 runs (105 to 106 atoms): 166 to 846 s each on 8 vCPUs (AMD EPYC 9755).", "single points in r²SCAN, then r²SCAN+rVV10, then PBEsol, with the search for lower states, in our DFT code, 6 runs (106 atoms): 311 to 381 s each on 8 vCPUs (AMD EPYC 9755).", "single points in HSE06, then DD-PBE0, with the search for lower states, in our DFT code, 6 runs (106 atoms): 36 to 48 s each on one H100.", "relaxations of the film with the guest taken out, in r²SCAN at the searches' cutoff, in our DFT code, 2 runs (105 atoms): 334 to 389 s each on 4 vCPUs (AMD EPYC 9755)."]}